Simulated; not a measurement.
{"formula": "Ca2Al3Si4", "space_group": "Cmc2_1", "property": "optical response and colour of a metal", "method": {"name": "r²SCAN", "program": "dft", "known_error": "In our tests on 21 metals, its reflectance near 633 nm missed the measured one by 4 percentage points in the median, but by 19 to 28 in copper, TiN and AuAl₂, and in an earlier test by 38 in VN."}, "notes": ["The spectrum is that of independent particles, without local fields or spin–orbit coupling. The free electrons' damping isn't calculated, but taken as 0.1 eV. The transitions between bands are smeared by 0.1 eV, and their lifetimes, which would smooth peaks and dips, are left out.", "A reflectance is a flat surface's at normal incidence, and the colour is that of its mirror reflection in daylight. They and ε are means over polarisations. The film is free-standing and has that mean ε, and the sunlight is AM1.5G. The sphere is far smaller than the wavelength, and a value for a range is a mean over photon energy. The dip is the lowest clear local minimum from 390 to 750 nm, and its place is only rough.", "The lowest plasmon is taken as the first energy at which ε₁ rises through zero with an ε₂ under 2, or under 5 if that zero is sharp. The strongest peak of energy loss can lie far higher. Over 8 eV ε₁ often grazes zero, so the plasmon can be many eV wide, and another zero could have counted. Its energy hasn't been tested against measurement."], "values": {"unscreened_plasma_energy_of_free_electrons_eV": 3.85, "least_unscreened_plasma_energy_over_polarisations_eV": 2.52, "polarisation_of_plasmon_and_onset": "along a", "lowest_plasmon_eV": 15.11, "interband_onset_eV": null, "reflectance_percent": {"450 nm": 63, "550 nm": 64, "633 nm": 64, "650 nm": 64}, "permittivity_at_633_nm": {"ε1": -5.8, "ε2": 33}, "dip_in_reflectance": {"wavelength_nm": 400, "reflectance_percent": 62}, "interband_ε2": {"0.5 eV": 90, "0.75 eV": 59, "1 eV": 47, "1.25 eV": 41, "1.5 eV": 38, "2 eV": 32, "3 eV": 19, "5 eV": 6.5}, "plasmonic_quality_−ε1/ε2_at_633_nm": 0.17, "colour_CIELAB": {"L*": 84, "a*": -1, "b*": 0, "C*": 1}, "sunlight_absorbed_by_an_opaque_piece_percent": 34, "daylight_through_a_10_nm_film_percent": 13, "width_of_hyperbolic_range_eV": 0.0, "absorption_of_a_small_sphere_in_water_um2_per_um3": {"400 to 700 nm": 10, "700 to 1350 nm": 3.6}, "mean_interband_ε2_from_800_to_2500_nm": 51}, "structure": {"cell": {"a": 5.743, "b": 14.795, "c": 7.904}, "sites": [["Ca", "4a", 0, 0.1386, 0], ["Ca", "4a", 0, 0.352, 0.1853], ["Al", "4a", 0, 0.0701, 0.592], ["Al", "4a", 0, 0.2556, 0.5592], ["Al", "4a", 0, 0.4462, 0.5367], ["Si", "8b", 0.2155, 0.3119, 0.8295], ["Si", "8b", 0.2327, 0.0244, 0.3105]], "relaxed_in": "r²SCAN", "starting_structure": "a measured one from the Crystallography Open Database"}, "ground_state": {"method": "r²SCAN", "program": "dft", "energy_above_hull_meV_per_atom": 194, "magnetic_order": "none"}, "notes_on_the_results": {"notes": ["The free electrons' plasma energy is 3.85 eV (4.6 along a, 2.5 along b and 4.1 along c). The plasmon is given for light polarised along a, where the crystal conducts best. That polarisation's ε₁ first rises through zero at 1.50 eV, but with an ε₂ of 43 that is too damped to count as a plasmon. The lowest zero that is sharp, or has little loss, is the plasmon at 15.11 eV.", "For light polarised along a, the ε₂ of the transitions between bands is already over 1 at 0.3 eV, the lowest energy that is looked at, so no onset is given. A clear window, in which it stays under 1 just above the plasmon, is looked for only where the plasmon lies under 5 eV.", "At 633 nm, by axis, ε is −12 + 40i along a, −0.71 + 25i along b and −4.7 + 34i along c. Depending on the polarisation, it reflects 69% along a, 58% along b and 64% along c, a contrast of 12 points by the unrounded values.", "The absorption of a small sphere of it in water has no strong, clear peak between 0.5 and 5 eV, but rises to 60 μm² per μm³ by 5 eV. The sphere's plasmon needs ε₁ near −3.5 and a small ε₂.", "From 0.99 eV to 1.78 eV, ε₁ is negative for one polarisation and positive for another, and that is the widest of several such stretches. But to count as hyperbolic it has to be larger in size than ε₂ in both, and no such range is 0.05 eV wide. Within that stretch it comes nearest at 1.20 eV, where ε is −8.6 + 47i along a, −4.7 + 43i along b and 6.2 + 40i along c."]}, "run_times": {"this_property": ["r²SCAN single point with independent-particle optics (18 atoms, 192 k-points, 118 empty bands): 22 min on 16 vCPUs (AMD EPYC)."]}}